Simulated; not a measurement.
{"formula": "Y3Ga2Al", "space_group": "Pnma", "property": "electric field gradients and quadrupole couplings", "method": {"name": "r²SCAN", "program": "dft", "known_error": "In our tests on 74 crystals, none a known magnet or with a U, 83 quadrupole couplings lay typically 10% from the measured ones, but small ones can be far off, and in four salts with nearly degenerate d orbitals Fe's Mössbauer splittings were mostly 1.6 to 3 times too large."}, "notes": ["The gradients are for atoms at rest. Vzz is the tensor's principal value of largest size. A coupling is the size of eQVzz/h, for the isotope's tabulated quadrupole moment Q (Stone, IAEA, INDC(NDS)-0833, 2021). A site's number counts its element's sites in the structure's order.", "The gradients are those of the magnetic state, whose order, uneven filling of the orbitals or slight distortion can give a site a gradient or an asymmetry that the structure's symmetry forbids. Where it makes a site's atoms differ, the largest is given. An NQR line leaves out the hyperfine field of that order, which would split it."], "caution": "Some of these results are doubtful; see the notes after them.", "structure": {"cell": {"a": 11.767, "b": 4.277, "c": 11.572}, "sites": [["Y", "4c", 0.0582, 0.25, 0.12], ["Y", "4c", 0.2036, 0.25, 0.8059], ["Y", "4c", 0.3694, 0.25, 0.0701], ["Ga", "4c", 0.3094, 0.25, 0.5023], ["Ga", "4c", 0.4796, 0.25, 0.8205], ["Al", "4c", 0.1318, 0.25, 0.3715]], "relaxed_in": "r²SCAN", "starting_structure": "a calculated one from the Alexandria database"}, "values": {"sites": {"Y1": {"Vzz_1e21_V_per_m2": 1.45, "asymmetry": 0.76}, "Y2": {"Vzz_1e21_V_per_m2": -3.0, "asymmetry": 0.74}, "Y3": {"Vzz_1e21_V_per_m2": 4.94, "asymmetry": 0.75}, "Ga1": {"Vzz_1e21_V_per_m2": 3.26, "asymmetry": 0.99, "isotope": "69Ga", "quadrupole_coupling_size_MHz": 13.5, "highest_NQR_line_MHz": 7.77}, "Ga2": {"Vzz_1e21_V_per_m2": -2.5, "asymmetry": 0.47, "isotope": "69Ga", "quadrupole_coupling_size_MHz": 10.3, "highest_NQR_line_MHz": 5.35}, "Al": {"Vzz_1e21_V_per_m2": 0.78, "asymmetry": 0.27, "Vzz_axis": "at 77° to its shortest bond (to Ga)", "isotope": "27Al", "quadrupole_coupling_size_MHz": 2.75, "highest_NQR_line_MHz": 0.814}}}, "ground_state": {"method": "r²SCAN", "program": "dft", "energy_above_hull_meV_per_atom": 55, "magnetic_order": "ferromagnetic", "kind_of_order_is_decided_in_this_method": false}, "notes_on_the_results": {"notes": ["By Löwdin's projections, Al's p orbital along the axis of Vzz holds 0.84 electrons, and the two across it 0.75 each on average. These counts move charge from anions to cations, so they compare only between sites with like neighbours, and to about 0.03 electron. In our tests an imbalance of under 0.2 electron followed the gradient poorly.", "At Y1, Y2, Y3, Ga1 and Ga2, a coarser mesh of k-points may change the gradient by up to a quarter, or by 0.04 × 10²¹ V/m² where it is small.", "Where the asymmetry is near 1, Vzz's sign and axis say little.", "The remaining notes are on the crystal's structure and ground state.", "The magnetic order is undecided, since the lowest states are too close to rank with confidence. DFT often gives a metal weak moments that the real one lacks, so this one's may not be real."]}, "run_times": {"this_property": ["r²SCAN single point with electric field gradients, 2 runs (24 atoms, spin-polarised): 2.0 min (144 k-points) and 4.8 min (320 k-points) on 16 vCPUs (Intel Xeon).", "r²SCAN single point (24 atoms, 144 k-points, spin-polarised): 2.7 min on 16 vCPUs (Intel Xeon).", "Together these used 2.5 vCPU-hours."]}}